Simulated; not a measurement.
{"formula": "BaPdF4", "space_group": "I4/mcm", "property": "dielectric response", "method": {"name": "r²SCAN perturbation theory, at 0 K", "program": "dft", "known_error": "In our tests against measurements, in r²SCAN, electronic permittivities under 5, in transition metals' compounds, were typically 10% off (4 crystals), and static ones under 20 were 4% off (85, mostly measured at room temperature)."}, "notes": ["The indices and the reflectance, at normal incidence, hold well below the gap and above the vibrations, and the polarisability is by Clausius and Mossotti's relation. A single permittivity is a mean over directions, and the single index and the reflectance follow from the mean electronic permittivity. The principal indices are listed lowest first, and the birefringence is their spread.", "Tensors have x along a and y in the plane of a and b, and a Born tensor is that of the atom at its site's listed position, with a row for each direction of the field.", "The listed frequencies are harmonic, at Γ and transverse, with each degenerate set given once. Stability away from Γ wasn't calculated.", "The remaining notes are on the crystal's structure and ground state.", "In our tests on compounds of Rh, Ir, Pd, Pt or Au with oxygen or a halogen, the gap in r²SCAN was typically 30 to 50% narrower than HSE06's, which may itself be too wide."], "values": {"static_permittivity": 6.25, "electronic_permittivity": 2.62, "ionic_permittivity": 3.63, "refractive_index": 1.62, "principal_refractive_indices": [1.606, 1.606, 1.644], "birefringence": 0.038, "reflectance_below_the_gap": 0.056, "electronic_polarisability_Å3_per_formula_unit": 8.7, "static_permittivity_tensor": [[6.24, 0, 0], [0, 6.24, 0], [0, 0, 6.26]], "electronic_permittivity_tensor": [[2.58, 0, 0], [0, 2.58, 0], [0, 0, 2.7]], "born_charges_e": [{"site": "Ba", "mean": 2.8, "tensor": [[2.86, 0, 0], [0, 2.86, 0], [0, 0, 2.68]]}, {"site": "Pd", "mean": 1.74, "tensor": [[1.42, 0.98, 0], [0.98, 1.42, 0], [0, 0, 2.37]]}, {"site": "F", "mean": -1.13, "tensor": [[-1.07, -0.14, -0.47], [-0.14, -1.07, -0.47], [-0.46, -0.46, -1.26]]}], "infrared_active_frequencies_cm-1": [84, 122, 131, 210, 229, 264, 480, 483], "permittivity_that_each_adds": [0.85, 0.76, 0.88, 0.01, 0.04, 0.51, 0.3, 0.28], "other_optical_frequencies_cm-1": [58, 75, 91, 129, 182, 192, 192, 197, 213, 231, 236, 292, 431, 481, 505, 505], "highest_polar_longitudinal_frequency_cm-1": 557}, "structure": {"cell": {"a": 6.181, "c": 10.881}, "sites": [["Ba", "4a", 0, 0, 0.25], ["Pd", "4d", 0, 0.5, 0], ["F", "16l", 0.1611, 0.6611, 0.128]], "relaxed_in": "r²SCAN", "starting_structure": "a calculated one from the Materials Project"}, "ground_state": {"method": "r²SCAN", "program": "dft", "energy_above_hull_meV_per_atom": 0, "magnetic_order": "none"}, "notes_on_the_results": {"notes": ["Of the 3.63 that the ions add to the mean permittivity, 0.88 comes from the vibration at 131 cm⁻¹ (kinetic energy 57% Ba, 23% Pd and 20% F), 0.85 from that at 84 cm⁻¹ (53% Pd, 35% F and 12% Ba) and 0.76 from that at 122 cm⁻¹ (57% Pd and 40% Ba). The polar vibrations' mean frequency, weighted by what each adds and taken over inverse squares, is 124 cm⁻¹.", "The lowest optical vibration's kinetic energy is 88% Ba and 12% F, and the highest one's 100% F.", "The structure's symmetry forbids piezoelectricity."]}, "run_times": {"this_property": ["r²SCAN DFPT Γ-point phonons, permittivity and Born charges with their ground state (12 atoms, 75 k-points, 75-point k-mesh for the density and further k-points of its own for the field's response): 20 s on 16 vCPUs (AMD EPYC)."]}}